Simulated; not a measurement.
{"property": "capture of carriers at a defect's level", "host": "wurtzite ZnO", "formula": "ZnO", "space_group": "P6_3mc", "defect": "Pd on a site of Zn", "symbol": "Pd_Zn", "level": "(+2/+1)", "series": ["Capture at the levels of Pd_Zn in wurtzite ZnO", "Capture at the (+2/+1) level of Pd_Zn in wurtzite ZnO, alone and with a neighbouring defect", "Capture at the (+2/+1) level of defects on a site of Zn in wurtzite ZnO", "Capture at the (+2/+1) level of Pd on a cation's site, in several hosts"], "method": "Every value is calculated by DFT, and not measured, in our plane-wave PAW DFT code. Each is under its method's name: the screened hybrid HSE06; DD-r²SCAN, which is r²SCAN with a share of 1/ε∞ = 0.229 of unscreened exact exchange; the middle-range hybrid HISS; or plain r²SCAN, whose gap is too narrow. The cell has 140 sites, on r²SCAN's lattice, with one mean-value k-point and smooth cutoffs centred on 510 eV (HSE06 and HISS) and 540 eV (DD-r²SCAN and r²SCAN). Each charge's start came from a search of many sites, shapes and spins in r²SCAN and HSE06. HSE06 relaxed those starts. To find two states that a downhill path joins, one charge's structure is then given the other charge and relaxed. Each method relaxed both states at those spins, and followed each along the line through the minima, with closed shells kept unpolarised. Lower electronic states were searched for at both minima's structures, and not at the other points. The points take a looser SCF tolerance than the default, which moved a test's energy by under 0.2 meV. Where the carrier leaves its orbital on the defect, the difference of the two curves is extended as a straight line. Levels have Kumagai and Oba's correction (Phys. Rev. B 89, 195205), and count from that method's own band edges. The ions beyond the cell are added, as a second vibration that a point charge displaces, to the relaxation energies, Huang–Rhys factors, light, barriers and cross-sections. Cross-sections follow Alkauskas, Yan and Van de Walle (Phys. Rev. B 90, 075202), on each method's anharmonic curves. All take HSE06's electron–phonon coupling with the bands within 26 meV of the edge, uncorrected for the cell's charge, and a point charge's Sommerfeld factor at HSE06's harmonic mean mass. That analysis is by our own code. There is no spin–orbit coupling, dispersion term, vibrational entropy or narrowing of the gap by vibrations.", "lab_check": {"result": "This kind missed most of the marks that were set before it was compared with measurements. Only its levels passed. The figures are HSE06's, mostly for Si, Ge and GaN, and no gate oxide or silicon nitride was checked.", "levels": "Passed in HSE06 and DD-r²SCAN, and missed in the other two. 55 of 57 were found, and missed by 0.13 eV on average (10% of the gap), and by up to 0.67. DD-r²SCAN's missed by 0.13, HISS's by 0.18 and r²SCAN's by 0.28. Differences within a host missed by 0.14 eV, which is 90% of their mean size, though those over 0.2 eV had the right sign in 93% of pairs. The only three in oxides (Ga₂O₃ and ZnO) were all about 0.4 eV too shallow (34 to 71% of their depth). HSE06's gaps of GaN and AlN are 8% too narrow, and the other hybrids' 5 to 16% too wide. Oxides' gaps may be further off.", "relaxation_energies": "Missed. 20 were too large by 0.17 eV on average (53% of the measured mean), as an offset and not a factor, and the other hybrids' were larger still. In GaN about 0.07 eV of that comes from how the measured ones are defined. Changes within a host were good to 28%, and those over 0.1 eV had the right sign in 96% of pairs. Ten phonon energies were 37% too low, largely as they leave out the ions beyond the cell.", "light": "Missed. All 16 energies were too low, by 0.45 eV on average (17%; DD-r²SCAN's missed by 12% and HISS's by 11%) and by up to 1.3 in ZnO, though changes over 0.2 eV within a host all had the right sign. Ten widths in GaN were within 11% on average, but their order was unreliable.", "cross_sections": "Missed badly. 30 of 44 got a value. The 16 that release under three times their relaxation energy were off by a median factor of 10, and by up to 10⁵. The other 14 were off by a median factor of about 6,000, and by up to 10¹⁰ or more, nearly all too low, as were all 7 at attractive centres.", "barriers": "Missed. The cross-sections' own had a value for only 11, which missed by 0.02 eV on average, or as much as their size. Of the 16 classical barriers on the curves, 8 were under 0.1 eV, and the rest were 0.12 to 2.3 eV. So a high barrier or a small cross-section here doesn't show that the real capture is slow."}, "known_error": "A random sample, of 69 levels of 25 defects, was repeated in HSE06 in a cell about twice as large, at one k-point. In gaps over 2 eV the levels moved by 0.3% of the gap on average, the relaxation energies by 1.5% of their mean and the barriers by 5% of theirs. In narrower gaps those were 1.3%, 7% and 27%, the last mostly in a few cases. Cross-sections typically moved under twofold, but at worst by over 10⁵ (in Ge). By the later, fuller set of those repeats, about one in nine distances between the minima, and one in seven Huang–Rhys factors, moved by 10% or more. Searching 26 crossings in all coordinates changed their barriers by about 20% of their mean, and lowered 5 by over 0.1 eV. In a small cell, VASP's HSE06 repeated 172 sums of the two relaxation energies to 0.3% of their mean in the wider gaps, and to 0.5% in the narrower. In one more it ended in another electronic state, and was 55% higher. A barrier that rests on an extended curve is rough. Searching 47 defects again, with three times the random moves, found a state that was over 0.1 eV lower at 5 of their 154 stable charges (3%), all in oxides.", "definitions": "Q is the mass-weighted distance along the straight line from the higher charge's minimum (x = 0) to the lower's (x = 1). A charge's relaxation energy is its energy at the other's structure above its own minimum. Its phonon energy is from the cell's curvature along Q about that minimum, and its Huang–Rhys factor counts the phonons in its relaxation. A barrier on the curves is the least classical energy at which the two states meet, with the carrier at its band's edge. Tunnelling or a crossing off the line can make a real activation energy far lower, and a repulsive centre's field adds to it. Marcus's is (released − λ)²/4λ, for the mean relaxation energy λ, where the two are within twofold. A capture is inverted if it releases more than the final charge's relaxation energy. Light's energies are vertical ones, between the level and that band's edge. They're given where they lie in the gap and both charges keep the carrier on the defect, and don't show that it glows. A width is at half height, for a Gaussian. It takes one vibration along the line for all those in the cell, and so is narrower than they would give wherever soft and stiff ones both take part. A cross-section is for direct capture by many phonons alone, into one final structure, and is the coefficient over √(3kT/m), with the density-of-states mass. It leaves out capture through excited or hydrogen-like states, other vibrations, Auger capture and light, so a real one can be far larger. The carrier is taken to be in its band, though many oxides trap holes by themselves. A host's atom between the sites, with an empty site beside it, has sometimes just swung aside by about 1 Å, with its bonds whole. A small v is a vacancy.", "notes_with_values_in_HSE06_unless_they_name_another_method": ["Some of these results are doubtful; see the notes after them."], "band_gap_eV": {"HSE06": 2.54, "DD-r²SCAN": 3.35, "HISS": 3.46, "r²SCAN": 1.26}, "level_above_valence_band_eV": {"HSE06": 0.1, "DD-r²SCAN": 0.3, "HISS": 0.3, "r²SCAN": -0.52}, "distance_between_the_minima_u½Å": {"HSE06": 6.99, "DD-r²SCAN": 7.14, "HISS": 7.09, "r²SCAN": 6.7}, "longest_move_of_an_atom_Å": {"HSE06": 0.89, "DD-r²SCAN": 0.89, "HISS": 0.91, "r²SCAN": 0.85}, "part_of_each_relaxation_energy_from_ions_beyond_the_cell_eV": 0.21, "states": [{"charge": 2, "net_spin_μB": 2, "structure_in_HSE06": "One Pd lies 0.31 Å from a 4-fold site of Zn, with 5 O at 2.00 to 2.01 Å. Of the host's other atoms, these have drawn apart: O–Zn from 1.98 to 3.38 Å.", "relaxation_is_a_rough_one_from_an_extended_curve_in": "HSE06, DD-r²SCAN, HISS and r²SCAN", "relaxation_energy_eV": {"HSE06": 1.5, "DD-r²SCAN": 1.52, "HISS": 1.58, "r²SCAN": 1.29}, "phonon_energy_meV": {"HSE06": 42, "DD-r²SCAN": 41, "HISS": 44, "r²SCAN": 39}, "Huang_Rhys_factor": {"HSE06": 34.0, "DD-r²SCAN": 35.0, "HISS": 34.0, "r²SCAN": 31.0}}, {"charge": 1, "net_spin_μB": 3, "structure_in_HSE06": "One Pd lies on a 4-fold site of Zn, with 4 O at 2.03 to 2.06 Å.", "relaxation_energy_eV": {"HSE06": 1.66, "DD-r²SCAN": 1.66, "HISS": 1.76, "r²SCAN": 1.41}, "phonon_energy_meV": {"HSE06": 38, "DD-r²SCAN": 38, "HISS": 39, "r²SCAN": 37}, "Huang_Rhys_factor": {"HSE06": 41.0, "DD-r²SCAN": 41.0, "HISS": 43.0, "r²SCAN": 36.0}}], "electron_capture": {"reaction": "Pd_Zn(+2) + e⁻ → Pd_Zn(+1)", "centre": "attractive", "energy_released_eV": {"HSE06": 2.44, "DD-r²SCAN": 3.04, "HISS": 3.16, "r²SCAN": 1.78}, "barrier_on_the_curves_eV": {"r²SCAN": 0.06}, "Marcus's_barrier_eV": {"HSE06": 0.12, "DD-r²SCAN": 0.33, "HISS": 0.33, "r²SCAN": 0.03}, "emitted_light_eV": {"HSE06": 0.79, "DD-r²SCAN": 1.38, "HISS": 1.4, "r²SCAN": 0.37}, "its_width_at_0_K_eV": {"HSE06": 0.43, "DD-r²SCAN": 0.43, "HISS": 0.45}, "doubts_on_the_cross_section": "In HSE06, DD-r²SCAN, HISS and r²SCAN the curves cross close to the minimum at which the coupling was taken, where a coupling that is linear in the move vanishes, so the cross-section may be off tenfold or more, mostly by being too small. An attractive centre often captures much faster through its hydrogen-like states.", "direct_multiphonon_cross_section_at_300_K_cm²": {"HSE06": 3.4e-17, "DD-r²SCAN": 9e-21, "HISS": 1.5e-20, "r²SCAN": 7.9e-16}, "its_range_among_the_hybrids_in_decades": 3.6, "in_HSE06": {"coupling_eV_per_u½Å": 0.032, "coupling_taken_at": "Pd_Zn(+2)", "Sommerfeld_factor_at_300_K": 18.0, "coefficient_at_300_K_cm³_per_s": 8.1e-10, "cross_section_cm²": {"150 K": 2.5e-17, "450 K": 5.9e-17}, "its_activation_energy_near_300_K_eV": 0.03}}, "hole_capture": {"reaction": "Pd_Zn(+1) + h⁺ → Pd_Zn(+2)", "centre": "repulsive", "energy_released_eV": {"HSE06": 0.1, "DD-r²SCAN": 0.3, "HISS": 0.3, "r²SCAN": -0.52}, "Marcus's_barrier_eV": {"HSE06": 0.35, "DD-r²SCAN": 0.26, "HISS": 0.28, "r²SCAN": 0.65}, "absorbed_light_that_frees_the_carrier_eV": {"HSE06": 1.76, "DD-r²SCAN": 1.97, "HISS": 2.06, "r²SCAN": 0.89}, "doubts_on_the_cross_section": "The coupling along the line is very weak, as it is where symmetry forbids it, so other vibrations, or a band just past the edge, may carry the capture.", "direct_multiphonon_cross_section_at_300_K_cm²": {"HSE06": "under 1e-24", "DD-r²SCAN": "under 1e-24", "HISS": "under 1e-24", "r²SCAN": "under 1e-24"}, "in_HSE06": {"coupling_eV_per_u½Å": 0.0009, "coupling_taken_at": "Pd_Zn(+2)", "Sommerfeld_factor_at_300_K": 0.0015}}, "agreement_between_methods": {"the_level_lies": {"in the gap's lower half": "HSE06, DD-r²SCAN and HISS", "outside the gap": "r²SCAN"}, "the_lower_barrier_on_the_curves_is": {"the electron's": "HSE06 and r²SCAN", "the hole's": "DD-r²SCAN and HISS"}, "the_electron's_capture_is": {"inverted": "HSE06, DD-r²SCAN, HISS and r²SCAN"}, "the_hole's_capture_is": {"not inverted": "HSE06, DD-r²SCAN, HISS and r²SCAN"}, "range_of_λ_among_the_hybrids_as_percent_of_its_mean": 5}, "atoms_in_HSE06": {"orbital_that_takes_the_carrier": "By Löwdin's projections at x = 0.5 and one k-point, which can make like atoms differ, it has 41% on Pd1 (mostly d), 26% on O5 (mostly p) and 9% on O4 (mostly p), and 2% on the half of the atoms that is furthest from the defect.", "bonds_and_near_distances_that_change_most_Å_from_+2_to_+1": ["O4–Zn1 3.376 → 2.011", "O4–Pd1 2.013 → 3.164", "Zn1–O8 1.895 → 1.965", "Zn1–O7 1.895 → 1.965", "Zn1–O6 1.896 → 1.966", "Zn2–O7 2.034 → 1.986"], "columns": "atom | place at x = 0, in Å from the defect's middle | move to x = 1, in Å | moments at x = 0 and 1, in μB | Bader charges likewise", "nearest_atoms": ["Pd1 | 0.00 0.00 0.00 | 0.00 0.00 0.26 | 0.93 1.67 | 1.41 1.21", "O1 | 0.00 1.98 -0.21 | 0.00 -0.05 -0.14 | 0.30 0.29 | -1.09 -1.15", "O2 | 1.72 -1.00 -0.22 | -0.04 0.03 -0.13 | 0.30 0.29 | -1.09 -1.15", "O3 | -1.72 -1.00 -0.22 | 0.04 0.03 -0.13 | 0.30 0.29 | -1.09 -1.15", "O4 | 0.00 0.00 -2.01 | 0.00 0.00 -0.89 | -0.02 0.00 | -1.14 -1.30", "O5 | 0.00 0.00 2.01 | 0.00 0.00 0.30 | 0.00 0.27 | -1.15 -1.16", "Zn1 | 0.00 0.00 -5.39 | 0.00 0.00 0.48 | 0.00 0.00 | 1.28 1.31", "O6 | 0.00 1.89 -5.52 | 0.00 -0.02 0.00 | 0.00 0.00 | -1.30 -1.30", "O7 | 1.64 -0.95 -5.53 | -0.02 0.01 0.01 | 0.00 0.00 | -1.30 -1.30", "O8 | -1.64 -0.95 -5.53 | 0.02 0.01 0.01 | 0.00 0.00 | -1.30 -1.30", "Zn2 | 1.67 -0.97 -7.56 | -0.05 0.04 0.06 | 0.00 0.00 | 1.31 1.31"]}, "curves_in_HSE06": {"columns": "x | Q in u½Å | the cell's energy in eV above its own minimum, of Pd_Zn(+2) | of Pd_Zn(+1). Brackets mark a point that the curve leaves out, as one charge's electrons are changing their state there or before it, and a dash one that wasn't obtained.", "points": ["-0.37 | -2.57 | 2.662 | –", "-0.29 | -2.06 | 1.455 | (4.011)", "-0.21 | -1.49 | 0.633 | 3.070", "-0.15 | -1.07 | 0.288 | 2.432", "0.00 | 0.00 | 0.000 | 1.448", "0.12 | 0.87 | 0.106 | 1.053", "0.25 | 1.75 | 0.330 | 0.830", "0.38 | 2.62 | 0.576 | 0.678", "0.50 | 3.49 | 0.787 | 0.542", "0.62 | 4.37 | 0.927 | 0.394", "0.75 | 5.24 | (0.823) | 0.231", "0.88 | 6.12 | (0.674) | 0.077", "1.00 | 6.99 | (0.596) | 0.000", "1.18 | 8.26 | (0.954) | 0.367", "1.22 | 8.55 | (1.206) | 0.622", "1.30 | 9.12 | (2.045) | 1.467", "1.37 | 9.59 | (3.263) | 2.692"]}, "host_crystal": {"primitive_cell_Å": ["3.2354 0.0000 0.0000", "-1.6177 2.8020 0.0000", "0.0000 0.0000 5.2115"], "supercell_matrix": [[2, 4, -1], [1, -3, -1], [-4, -3, -1]], "nearest_image_Å": 12.4, "means_over_directions_in_r²SCAN": {"optical_permittivity": 4.36, "static_permittivity": 9.08, "mean_longitudinal_optical_phonon_meV": 70}, "masses_of_one_band_and_valley_in_HSE06": {"electron": {"density_of_states": 0.25, "harmonic_mean": 0.25}, "hole": {"density_of_states": 1.7, "harmonic_mean": 0.7}}}, "notes_on_the_results": {"notes_with_values_in_HSE06_unless_they_name_another_method": ["At the other charge's structure Pd_Zn(+1) has a lower electronic state than the one whose values are given: by 0.65 eV in HSE06 (net spin 1 μB), 0.50 eV in DD-r²SCAN (net spin 1 μB), 0.67 eV in HISS (net spin 1 μB) and 0.52 eV in r²SCAN (net spin 1 μB).", "In HSE06, DD-r²SCAN, HISS and r²SCAN an atom moves by over 0.6 Å, so one straight vibration describes the change only roughly.", "In r²SCAN the level lies outside the gap, so one of the two charges would give up its carrier to a band."]}, "run_times": ["HSE06 relaxation and search for lower electronic states in our DFT code, 3 runs (140 atoms): 19 to 24 s each on one H200.", "HSE06 in our DFT code: both charges' relaxations, the points of both curves, and the searches for lower electronic states (140 atoms): 233 s on one H200.", "HSE06 relaxation of the perfect supercell, and band edges in the primitive cell, in our DFT code (140 atoms): 13 s on one H200.", "HSE06 electron–phonon couplings with the band edges in our DFT code (140 atoms): 66 s on one H200.", "DD-r²SCAN in our DFT code: both charges' relaxations, the points of both curves, and the searches for lower electronic states (140 atoms): 318 s on one H200.", "DD-r²SCAN relaxation of the perfect supercell, and band edges in the primitive cell, in our DFT code (140 atoms): 17 s on one H200.", "HISS in our DFT code: both charges' relaxations, the points of both curves, and the searches for lower electronic states (140 atoms): 292 s on one H200.", "HISS relaxation of the perfect supercell, and band edges in the primitive cell, in our DFT code (140 atoms): 26 s on one H200.", "r²SCAN in our DFT code: both charges' relaxations, the points of both curves, and the searches for lower electronic states (140 atoms): 940 s on 32 vCPUs (Intel Xeon).", "r²SCAN relaxation of the perfect supercell, and band edges in the primitive cell, in our DFT code (140 atoms): 12 s on 32 vCPUs (AMD EPYC)."]}